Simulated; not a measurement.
{"formula": "ScCrB4", "space_group": "Pbam", "property": "electric field gradients and quadrupole couplings", "method": {"name": "r²SCAN", "program": "dft", "known_error": "In our tests on 74 crystals, none a known magnet or with a U, 83 quadrupole couplings lay typically 10% from the measured ones, but small ones can be far off, and in four salts with nearly degenerate d orbitals Fe's Mössbauer splittings were mostly 1.6 to 3 times too large."}, "notes": ["The gradients are for atoms at rest. Vzz is the tensor's principal value of largest size. A coupling is the size of eQVzz/h, for the isotope's tabulated quadrupole moment Q (Stone, IAEA, INDC(NDS)-0833, 2021). A site's number counts its element's sites in the structure's order.", "The gradients are those of the magnetic state, whose order, uneven filling of the orbitals or slight distortion can give a site a gradient or an asymmetry that the structure's symmetry forbids. Where it makes a site's atoms differ, the largest is given. An NQR line leaves out the hyperfine field of that order, which would split it.", "The remaining notes are on the crystal's structure and ground state.", "r²SCAN can give a metal moments that are too large, or that the real one lacks, and can choose the wrong order."], "caution": "Some of these results are doubtful; see the notes after them.", "structure": {"cell": {"a": 5.806, "b": 11.205, "c": 3.312}, "sites": [["Sc", "4g", 0.1259, 0.1507, 0], ["Cr", "4g", 0.1289, 0.4166, 0], ["B", "4h", 0.0217, 0.6944, 0.5], ["B", "4h", 0.1158, 0.5487, 0.5], ["B", "4h", 0.1334, 0.9682, 0.5], ["B", "4h", 0.2111, 0.8141, 0.5]], "relaxed_in": "r²SCAN", "starting_structure": "a calculated one from the Open Quantum Materials Database"}, "values": {"sites": {"Sc": {"Vzz_1e21_V_per_m2": -1.51, "asymmetry": 0.3, "isotope": "45Sc", "quadrupole_coupling_size_MHz": 8.05, "highest_NQR_line_MHz": 1.71}, "Cr": {"Vzz_1e21_V_per_m2": -1.8, "asymmetry": 0.66, "isotope": "53Cr", "quadrupole_coupling_size_MHz": 6.54, "highest_NQR_line_MHz": 3.5}, "B1": {"Vzz_1e21_V_per_m2": -0.81, "asymmetry": 0.49, "Vzz_axis": "at 43° to its shortest bond (to B)", "isotope": "11B", "quadrupole_coupling_size_MHz": 0.797, "highest_NQR_line_MHz": 0.414}, "B2": {"Vzz_1e21_V_per_m2": -0.46, "asymmetry": 0.58, "Vzz_axis": "at 14° to its shortest bond (to B)", "isotope": "11B", "quadrupole_coupling_size_MHz": 0.453, "highest_NQR_line_MHz": 0.239}, "B3": {"Vzz_1e21_V_per_m2": -0.86, "asymmetry": 0.52, "Vzz_axis": "towards a neighbouring B", "isotope": "11B", "quadrupole_coupling_size_MHz": 0.846, "highest_NQR_line_MHz": 0.442}, "B4": {"Vzz_1e21_V_per_m2": -0.74, "asymmetry": 0.39, "Vzz_axis": "towards a neighbouring B", "isotope": "11B", "quadrupole_coupling_size_MHz": 0.728, "highest_NQR_line_MHz": 0.373}}}, "ground_state": {"method": "r²SCAN", "program": "dft", "energy_above_hull_meV_per_atom": 0, "magnetic_order": "antiferromagnetic"}, "notes_on_the_results": {"notes": ["By Löwdin's projections, B1's p orbital along the axis of Vzz holds 0.91 electrons, and the two across it 0.87 each on average; B3's p orbital along the axis of Vzz holds 0.91 electrons, and the two across it 0.87 each on average; B4's p orbital along the axis of Vzz holds 0.90 electrons, and the two across it 0.87 each on average. These counts move charge from anions to cations, so they compare only between sites with like neighbours, and to about 0.03 electron. In our tests an imbalance of under 0.2 electron followed the gradient poorly.", "At Sc and Cr, a coarser mesh of k-points may change the gradient by up to a quarter, or by 0.04 × 10²¹ V/m² where it is small."]}, "run_times": {"this_property": ["r²SCAN single point with electric field gradients, 2 runs (24 atoms, spin-polarised): 73 s (396 k-points) and 2.1 min (832 k-points) on 16 vCPUs (AMD EPYC).", "r²SCAN single point (24 atoms, 396 k-points, spin-polarised): 88 s on 16 vCPUs (AMD EPYC).", "Together these used 77 vCPU-minutes."]}}